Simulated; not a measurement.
{"material": "amorphous Y₀.₈Ta₀.₂O₁.₇ on Si₃Ge", "family": "amorphous insulators on silicon, germanium and other cubic channels", "design": {"channel": "Si3Ge", "host": "Y", "guest": "Ta", "share": 0.2, "nitrogen": 0}, "what": "one periodic stack of amorphous Y₀.₈Ta₀.₂O₁.₇ and Si₃Ge(001), with two interfaces", "formula": "Ta8Y32Ge24O84Si64", "method": "A stack is periodic, with two abrupt interfaces on Si₃Ge(001), and has no native oxide, interlayer, hydrogen or fixed charge. The insulator has just enough extra anions to take the electrons of the faces' cut bonds. The channel is an unstrained, ordered cell of eight atoms, and not a random alloy. The insulator was melted and quenched between the faces by the learned potential PET-MAD, with every mass set to 25 u, under restraints that keep the channel whole, its back bonds free of anions, the anions apart and the film unpolarised. Then r²SCAN relaxed it for up to about eight steps at one k-point, with the channel's inner planes held, and lined up the two sides by the potentials at their atoms. The insulator's edges are medians over 6 cells of the glass alone, which PET-MAD quenched and r²SCAN relaxed. They are from PBE0 with 1/ε∞ of exact exchange, in one snapshot of PET-MAD's zero-point and 300 K vibrations. The channel's edges are HSE06's at r²SCAN's lattice, with the valence edge raised as spin–orbit coupling raises r²SCAN's. The code is our DFT code, but for the channel's lattice and spin–orbit shift and the glass's ε∞, which are VASP's.", "check_against_measurements": {"summary": "This method failed its check, against internal photoemission from one group on 12 channels and photoemission from seven groups on silicon. Between channels, a change in the insulator's conduction edge over the channel's valence edge was 0.68 eV off (root mean square), where 0.5 was allowed and predicting no change gives 0.70. A change of insulator was 0.69 eV off for electrons, against 0.64, and 0.87 for holes, against 0.92. Without silica, both were about twice as far off as predicting no change. Against internal photoemission, the conduction edges of insulators other than silica lay 0.5 eV too low on silicon, on average, and 0.5 eV too high on germanium. Barriers for holes were 0.7 eV too high on average, and Al₂O₃'s and HfO₂'s on silicon 0.9 to 2.3 eV too high. Nine of the alloy channels weren't compared, SiGe among them. The channel's gap, which the barrier for electrons subtracts, is unchecked, as are the density, the permittivity and the bonds.", "properties": {}}, "caveats": ["The potential feels no long-range field, and it sets where the ions near the interface end up, and so the interface's dipole. Melting eight pairs again in r²SCAN moved their mean barriers by up to 0.7 eV, and the standard errors leave that out.", "A stack has a gap if r²SCAN gives it over 0.3 eV at its one k-point. The others are averaged in, and the mean is unsound if they are the majority.", "By our own rule, a cell is partly crystallised if its cations' strongest Bragg peak is over half a perfect crystal's. Glassy ones have 0.15 to 0.4 of it, and some lie between.", "The hybrid's gaps of these glasses can miss those of real films by about 2 eV either way. Silica's is 9.9 eV against a measured 8.9 (Afanas'ev and Stesmans, 2000)."], "against_photoemission": "This very pair wasn't compared. In the check's Y₂O₃ on Si, the insulator's conduction edge over the channel's valence edge is 0.13 eV below the median of 2 series of measurements (whose values span 0.4 eV), and the barrier for holes is 0.14 eV below the median of 2 series of measurements (whose values span 0.8 eV). This design may miss by another amount.", "this_stack": {"electron_barrier_ev": 1.737, "hole_barrier_ev": 3.186, "r2scan_gap_at_one_k_point_ev": 0.853}, "mean_of_all_stacks": {"electron_barrier_ev": 1.748, "hole_barrier_ev": 3.175, "percent_with_a_gap": 100.0}, "partly_crystallised": false, "strongest_bragg_peak_of_the_cations": 0.332, "mean_atom_of_the_channel_faces": {"bonds_to_insulator_anions": 2.062, "bonds_to_insulator_cations": 0.0, "bonds_along_the_face": 0.0, "share_with_under_four_bonds": 0.0}, "largest_force_left_ev_angstrom": 0.201, "quench_ps": 13.8, "structure_from_learned_potential": {"lattice_angstrom": [[10.99, 0.0, 0.0], [0.0, 10.99, 0.0], [0.0, 0.0, 30.727]], "sites_fractional": [["Si", 0.0348, 0.0376, 0.451], ["Si", 0.2432, 0.2477, 0.4548], ["Si", 0.0173, 0.5432, 0.4503], ["Si", 0.2353, 0.7353, 0.4535], ["Si", 0.5208, 0.0189, 0.4528], ["Si", 0.7395, 0.2196, 0.4472], ["Si", 0.5216, 0.5367, 0.4481], ["Si", 0.7302, 0.7389, 0.4522], ["Ge", 0.1239, 0.3838, 0.4092], ["Si", 0.3812, 0.1347, 0.4083], ["Ge", 0.1295, 0.8801, 0.4081], ["Si", 0.3767, 0.6362, 0.4039], ["Ge", 0.627, 0.3764, 0.4079], ["Si", 0.8843, 0.1243, 0.4032], ["Ge", 0.6222, 0.8767, 0.4059], ["Si", 0.8763, 0.6412, 0.4045], ["Si", 0.0039, 0.2564, 0.3596], ["Ge", 0.2572, 0.0051, 0.3606], ["Si", 0.0028, 0.7583, 0.3591], ["Ge", 0.2524, 0.502, 0.3597], ["Si", 0.5013, 0.2532, 0.3599], ["Ge", 0.7532, 0.999, 0.3588], ["Si", 0.5004, 0.7545, 0.3581], ["Ge", 0.7555, 0.5035, 0.3599], ["Si", 0.1236, 0.1264, 0.313], ["Si", 0.3764, 0.3736, 0.313], ["Si", 0.1236, 0.6264, 0.313], ["Si", 0.3764, 0.8736, 0.313], ["Si", 0.6236, 0.1264, 0.313], ["Si", 0.8764, 0.3736, 0.313], ["Si", 0.6236, 0.6264, 0.313], ["Si", 0.8764, 0.8736, 0.313], ["Si", 0.9986, 0.0014, 0.2692], ["Si", 0.2514, 0.2486, 0.2692], ["Si", 0.9986, 0.5014, 0.2692], ["Si", 0.2514, 0.7486, 0.2692], ["Si", 0.4986, 0.0014, 0.2692], ["Si", 0.7514, 0.2486, 0.2692], ["Si", 0.4986, 0.5014, 0.2692], ["Si", 0.7514, 0.7486, 0.2692], ["Ge", 0.1236, 0.3736, 0.2245], ["Si", 0.3764, 0.1264, 0.2245], ["Ge", 0.1236, 0.8736, 0.2245], ["Si", 0.3764, 0.6264, 0.2245], ["Ge", 0.6236, 0.3736, 0.2245], ["Si", 0.8764, 0.1264, 0.2245], ["Ge", 0.6236, 0.8736, 0.2245], ["Si", 0.8764, 0.6264, 0.2245], ["Si", 0.9986, 0.2486, 0.1788], ["Ge", 0.2514, 0.0014, 0.1788], ["Si", 0.9986, 0.7486, 0.1788], ["Ge", 0.2514, 0.5014, 0.1788], ["Si", 0.4986, 0.2486, 0.1788], ["Ge", 0.7514, 0.0014, 0.1788], ["Si", 0.4986, 0.7486, 0.1788], ["Ge", 0.7514, 0.5014, 0.1788], ["Si", 0.1236, 0.1264, 0.1341], ["Si", 0.3764, 0.3736, 0.1341], ["Si", 0.1236, 0.6264, 0.1341], ["Si", 0.3764, 0.8736, 0.1341], ["Si", 0.6236, 0.1264, 0.1341], ["Si", 0.8764, 0.3736, 0.1341], ["Si", 0.6236, 0.6264, 0.1341], ["Si", 0.8764, 0.8736, 0.1341], ["Si", 0.9978, 0.0018, 0.089], ["Si", 0.2584, 0.2403, 0.0911], ["Si", 0.0004, 0.5002, 0.0933], ["Si", 0.2547, 0.7453, 0.0907], ["Si", 0.4948, 0.0033, 0.0908], ["Si", 0.751, 0.2479, 0.0902], ["Si", 0.5047, 0.495, 0.0886], ["Si", 0.7538, 0.7456, 0.0915], ["Ge", 0.1207, 0.3641, 0.0526], ["Si", 0.3944, 0.1401, 0.0435], ["Ge", 0.1277, 0.8726, 0.0469], ["Si", 0.383, 0.622, 0.0455], ["Ge", 0.6297, 0.3677, 0.0415], ["Si", 0.8712, 0.1265, 0.0441], ["Ge", 0.6142, 0.8599, 0.0504], ["Si", 0.8866, 0.6284, 0.0485], ["Si", 0.9845, 0.2708, 0.0039], ["Ge", 0.2725, 0.9899, 0.0038], ["Si", 0.0293, 0.7236, 0.0037], ["Ge", 0.2353, 0.5016, 0.0076], ["Si", 0.5731, 0.2346, 0.9831], ["Ge", 0.7277, 0.9921, 0.0052], ["Si", 0.4799, 0.7646, 0.0006], ["Ge", 0.787, 0.4898, 0.0011], ["Y", 0.5579, 0.8616, 0.6292], ["Y", 0.4751, 0.7276, 0.7238], ["O", 0.7739, 0.7946, 0.4981], ["O", 0.4563, 0.5048, 0.4944], ["Ta", 0.4845, 0.4754, 0.7861], ["Y", 0.7311, 0.6651, 0.8114], ["O", 0.8565, 0.422, 0.6766], ["O", 0.023, 0.2971, 0.8742], ["O", 0.1843, 0.9598, 0.6048], ["O", 0.7971, 0.2477, 0.4949], ["Y", 0.2337, 0.9555, 0.7946], ["O", 0.3574, 0.341, 0.7888], ["O", 0.9822, 0.7781, 0.9573], ["O", 0.5466, 0.6617, 0.6617], ["O", 0.493, 0.3288, 0.8687], ["O", 0.8825, 0.7843, 0.8525], ["O", 0.29, 0.7756, 0.5002], ["O", 0.249, 0.4282, 0.9557], ["O", 0.917, 0.3928, 0.9828], ["Y", 0.0371, 0.6418, 0.8124], ["O", 0.3797, 0.3412, 0.5995], ["O", 0.8756, 0.57, 0.7778], ["O", 0.9932, 0.9941, 0.5003], ["O", 0.1848, 0.1082, 0.546], ["Y", 0.3685, 0.0074, 0.558], ["O", 0.4102, 0.8193, 0.584], ["O", 0.9983, 0.3365, 0.5726], ["Y", 0.8498, 0.736, 0.5589], ["Y", 0.8019, 0.7501, 0.9217], ["Y", 0.876, 0.3571, 0.8217], ["Y", 0.9842, 0.0965, 0.7422], ["O", 0.0712, 0.7842, 0.6669], ["O", 0.6355, 0.1186, 0.7598], ["Y", 0.5492, 0.1808, 0.8219], ["O", 0.6113, 0.3644, 0.7844], ["Ta", 0.3637, 0.3495, 0.9087], ["O", 0.2456, 0.4249, 0.8729], ["Y", 0.1639, 0.7876, 0.9165], ["O", 0.538, 0.7213, 0.955], ["O", 0.1511, 0.9292, 0.8695], ["O", 0.8438, 0.0059, 0.7966], ["O", 0.3747, 0.8637, 0.9897], ["O", 0.2212, 0.9921, 0.948], ["Y", 0.6897, 0.5337, 0.6325], ["Y", 0.686, 0.116, 0.542], ["O", 0.761, 0.5605, 0.9497], ["O", 0.1353, 0.1437, 0.4613], ["O", 0.7926, 0.5088, 0.8578], ["O", 0.3021, 0.7277, 0.6774], ["Ta", 0.2873, 0.3395, 0.7255], ["O", 0.5659, 0.058, 0.8814], ["O", 0.374, 0.0651, 0.8248], ["O", 0.4482, 0.2655, 0.9575], ["O", 0.4977, 0.1608, 0.5564], ["O", 0.0527, 0.2038, 0.965], ["Y", 0.8484, 0.4021, 0.5376], ["Ta", 0.1735, 0.7787, 0.7153], ["O", 0.9246, 0.0749, 0.5867], ["Y", 0.0796, 0.4537, 0.9133], ["O", 0.755, 0.804, 0.6165], ["O", 0.0011, 0.096, 0.6734], ["O", 0.0711, 0.089, 0.8152], ["Y", 0.4945, 0.3602, 0.543], ["Y", 0.8311, 0.9868, 0.645], ["O", 0.6817, 0.3029, 0.5722], ["O", 0.3131, 0.7957, 0.7615], ["O", 0.1662, 0.9611, 0.7253], ["Y", 0.4015, 0.5106, 0.6385], ["O", 0.0289, 0.8249, 0.5677], ["Y", 0.1929, 0.3056, 0.5671], ["O", 0.7616, 0.9261, 0.9535], ["Y", 0.9942, 0.4685, 0.728], ["Ta", 0.6885, 0.96, 0.7462], ["O", 0.2786, 0.5916, 0.5884], ["Y", 0.7348, 0.1037, 0.9088], ["Y", 0.1782, 0.2842, 0.8218], ["O", 0.0663, 0.4361, 0.8004], ["O", 0.6588, 0.0278, 0.6052], ["Y", 0.7159, 0.3037, 0.7133], ["O", 0.4113, 0.0389, 0.6322], ["O", 0.4656, 0.5735, 0.8385], ["O", 0.3618, 0.7836, 0.8939], ["O", 0.6531, 0.8397, 0.786], ["O", 0.8926, 0.2822, 0.7541], ["O", 0.9159, 0.0218, 0.8881], ["O", 0.1031, 0.6441, 0.7437], ["Y", 0.1929, 0.7611, 0.6106], ["O", 0.639, 0.7131, 0.8781], ["O", 0.0871, 0.6312, 0.8839], ["Y", 0.4114, 0.6614, 0.5407], ["O", 0.4745, 0.5073, 0.9218], ["O", 0.5788, 0.9009, 0.703], ["O", 0.1765, 0.4334, 0.6953], ["O", 0.1312, 0.6219, 0.9852], ["O", 0.6873, 0.2741, 0.95], ["O", 0.2797, 0.1969, 0.8945], ["Y", 0.6669, 0.4155, 0.899], ["Y", 0.0899, 0.1134, 0.9052], ["O", 0.1506, 0.2399, 0.6311], ["O", 0.3715, 0.2373, 0.6899], ["O", 0.1316, 0.6317, 0.4643], ["O", 0.8362, 0.9506, 0.7164], ["O", 0.5319, 0.5365, 0.5839], ["O", 0.6289, 0.6319, 0.4658], ["O", 0.4853, 0.9685, 0.5002], ["O", 0.2951, 0.2985, 0.5012], ["O", 0.1711, 0.2279, 0.7488], ["O", 0.7541, 0.1696, 0.6666], ["Ta", 0.959, 0.9418, 0.8333], ["O", 0.5845, 0.3858, 0.6656], ["Y", 0.9512, 0.26, 0.6355], ["Y", 0.5366, 0.1973, 0.6298], ["Y", 0.3804, 0.0091, 0.892], ["O", 0.3966, 0.4976, 0.7314], ["O", 0.586, 0.6036, 0.7649], ["O", 0.734, 0.2502, 0.8595], ["Y", 0.223, 0.084, 0.6616], ["Ta", 0.4844, 0.6628, 0.8946], ["O", 0.9452, 0.5178, 0.4947], ["Ta", 0.056, 0.9989, 0.5591], ["O", 0.0587, 0.8416, 0.7952], ["O", 0.6336, 0.1194, 0.466], ["O", 0.8157, 0.5574, 0.58], ["O", 0.6036, 0.0876, 0.9839]]}, "structure_after_r2scan": {"lattice_angstrom": [[10.99, 0.0, 0.0], [0.0, 10.99, 0.0], [0.0, 0.0, 30.727]], "sites_fractional": [["Si", 0.0319, 0.0274, 0.4486], ["Si", 0.2372, 0.2402, 0.4505], ["Si", 0.0162, 0.5345, 0.4483], ["Si", 0.2326, 0.7306, 0.451], ["Si", 0.5234, 0.0189, 0.4455], ["Si", 0.7415, 0.2224, 0.4429], ["Si", 0.5184, 0.5346, 0.4458], ["Si", 0.7305, 0.7351, 0.4471], ["Ge", 0.1225, 0.3801, 0.4069], ["Si", 0.3776, 0.1322, 0.4055], ["Ge", 0.128, 0.8748, 0.4059], ["Si", 0.3739, 0.6333, 0.4026], ["Ge", 0.6249, 0.3764, 0.4061], ["Si", 0.8857, 0.1222, 0.4015], ["Ge", 0.6221, 0.8726, 0.4021], ["Si", 0.8788, 0.637, 0.403], ["Si", 0.0036, 0.2542, 0.3581], ["Ge", 0.2549, 0.0027, 0.359], ["Si", 0.0019, 0.7553, 0.3576], ["Ge", 0.2512, 0.5005, 0.3583], ["Si", 0.5004, 0.2519, 0.3586], ["Ge", 0.7534, 0.9995, 0.3572], ["Si", 0.4976, 0.7508, 0.3566], ["Ge", 0.7546, 0.5035, 0.3588], ["Si", 0.1236, 0.1264, 0.313], ["Si", 0.3764, 0.3736, 0.313], ["Si", 0.1236, 0.6264, 0.313], ["Si", 0.3764, 0.8736, 0.313], ["Si", 0.6236, 0.1264, 0.313], ["Si", 0.8764, 0.3736, 0.313], ["Si", 0.6236, 0.6264, 0.313], ["Si", 0.8764, 0.8736, 0.313], ["Si", 0.9986, 0.0014, 0.2692], ["Si", 0.2514, 0.2486, 0.2692], ["Si", 0.9986, 0.5014, 0.2692], ["Si", 0.2514, 0.7486, 0.2692], ["Si", 0.4986, 0.0014, 0.2692], ["Si", 0.7514, 0.2486, 0.2692], ["Si", 0.4986, 0.5014, 0.2692], ["Si", 0.7514, 0.7486, 0.2692], ["Ge", 0.1236, 0.3736, 0.2245], ["Si", 0.3764, 0.1264, 0.2245], ["Ge", 0.1236, 0.8736, 0.2245], ["Si", 0.3764, 0.6264, 0.2245], ["Ge", 0.6236, 0.3736, 0.2245], ["Si", 0.8764, 0.1264, 0.2245], ["Ge", 0.6236, 0.8736, 0.2245], ["Si", 0.8764, 0.6264, 0.2245], ["Si", 0.9986, 0.2486, 0.1788], ["Ge", 0.2514, 0.0014, 0.1788], ["Si", 0.9986, 0.7486, 0.1788], ["Ge", 0.2514, 0.5014, 0.1788], ["Si", 0.4986, 0.2486, 0.1788], ["Ge", 0.7514, 0.0014, 0.1788], ["Si", 0.4986, 0.7486, 0.1788], ["Ge", 0.7514, 0.5014, 0.1788], ["Si", 0.1236, 0.1264, 0.1341], ["Si", 0.3764, 0.3736, 0.1341], ["Si", 0.1236, 0.6264, 0.1341], ["Si", 0.3764, 0.8736, 0.1341], ["Si", 0.6236, 0.1264, 0.1341], ["Si", 0.8764, 0.3736, 0.1341], ["Si", 0.6236, 0.6264, 0.1341], ["Si", 0.8764, 0.8736, 0.1341], ["Si", 0.997, 0.0023, 0.0885], ["Si", 0.2569, 0.2421, 0.0901], ["Si", 0.9985, 0.5009, 0.0926], ["Si", 0.2521, 0.7477, 0.0899], ["Si", 0.4918, 0.0044, 0.0899], ["Si", 0.7479, 0.2504, 0.0894], ["Si", 0.5012, 0.4992, 0.0874], ["Si", 0.7511, 0.7472, 0.091], ["Ge", 0.1184, 0.3661, 0.0509], ["Si", 0.3903, 0.1404, 0.0406], ["Ge", 0.1226, 0.8703, 0.0448], ["Si", 0.3799, 0.6286, 0.0425], ["Ge", 0.6247, 0.371, 0.04], ["Si", 0.869, 0.1281, 0.0432], ["Ge", 0.6106, 0.8606, 0.049], ["Si", 0.8793, 0.626, 0.0474], ["Si", 0.9803, 0.2732, 0.0023], ["Ge", 0.2669, 0.9871, 0.0015], ["Si", 0.0173, 0.723, 0.0025], ["Ge", 0.2285, 0.508, 0.0062], ["Si", 0.5585, 0.2372, 0.9832], ["Ge", 0.7223, 0.9959, 0.0047], ["Si", 0.4778, 0.7721, 0.9961], ["Ge", 0.7808, 0.4899, 0.9979], ["Y", 0.5536, 0.8535, 0.6265], ["Y", 0.4566, 0.7474, 0.7245], ["O", 0.7722, 0.791, 0.4931], ["O", 0.4561, 0.5063, 0.4929], ["Ta", 0.4573, 0.4727, 0.7815], ["Y", 0.701, 0.6604, 0.8066], ["O", 0.842, 0.4368, 0.6764], ["O", 0.0019, 0.2949, 0.8748], ["O", 0.1663, 0.9298, 0.6074], ["O", 0.7926, 0.242, 0.4919], ["Y", 0.2118, 0.9674, 0.7959], ["O", 0.3212, 0.3502, 0.7854], ["O", 0.9643, 0.7761, 0.9564], ["O", 0.5196, 0.6687, 0.6622], ["O", 0.4677, 0.3331, 0.8638], ["O", 0.8655, 0.7847, 0.8517], ["O", 0.289, 0.7774, 0.4968], ["O", 0.2405, 0.431, 0.9544], ["O", 0.9121, 0.394, 0.9794], ["Y", 0.0134, 0.6444, 0.8156], ["O", 0.3746, 0.3394, 0.5966], ["O", 0.8589, 0.6103, 0.7715], ["O", 0.9956, 0.9743, 0.4969], ["O", 0.1864, 0.0729, 0.5429], ["Y", 0.3721, 0.9866, 0.5491], ["O", 0.4407, 0.8157, 0.5725], ["O", 0.0196, 0.3363, 0.5745], ["Y", 0.832, 0.7225, 0.5549], ["Y", 0.7784, 0.7501, 0.9221], ["Y", 0.8547, 0.3363, 0.8236], ["Y", 0.9634, 0.1027, 0.7408], ["O", 0.0354, 0.7419, 0.6788], ["O", 0.6145, 0.1101, 0.763], ["Y", 0.5324, 0.1747, 0.8236], ["O", 0.5772, 0.3572, 0.7777], ["Ta", 0.3439, 0.3482, 0.9069], ["O", 0.2226, 0.4244, 0.8719], ["Y", 0.1432, 0.7836, 0.9164], ["O", 0.5374, 0.7255, 0.9505], ["O", 0.1156, 0.9205, 0.8669], ["O", 0.8267, 0.997, 0.7917], ["O", 0.3827, 0.8787, 0.9813], ["O", 0.2049, 0.9877, 0.9456], ["Y", 0.6876, 0.5556, 0.6315], ["Y", 0.6637, 0.1063, 0.5337], ["O", 0.7528, 0.5546, 0.9449], ["O", 0.1313, 0.1351, 0.4577], ["O", 0.7625, 0.4968, 0.8481], ["O", 0.2723, 0.7708, 0.6812], ["Ta", 0.26, 0.3316, 0.7228], ["O", 0.552, 0.0522, 0.8822], ["O", 0.3578, 0.0604, 0.8276], ["O", 0.4397, 0.2651, 0.9524], ["O", 0.479, 0.1596, 0.5504], ["O", 0.0477, 0.2119, 0.9618], ["Y", 0.8573, 0.3814, 0.5393], ["Ta", 0.1439, 0.7824, 0.7241], ["O", 0.9244, 0.0484, 0.5823], ["Y", 0.0611, 0.4494, 0.9166], ["O", 0.7294, 0.7627, 0.6128], ["O", 0.9412, 0.1511, 0.6739], ["O", 0.047, 0.0927, 0.8146], ["Y", 0.4989, 0.3636, 0.5421], ["Y", 0.8089, 0.0307, 0.6429], ["O", 0.6739, 0.2884, 0.567], ["O", 0.295, 0.811, 0.7642], ["O", 0.1339, 0.969, 0.7236], ["Y", 0.4055, 0.5024, 0.6402], ["O", 0.0155, 0.7959, 0.5661], ["Y", 0.2047, 0.2665, 0.5637], ["O", 0.7526, 0.9282, 0.9525], ["Y", 0.9666, 0.4888, 0.7314], ["Ta", 0.672, 0.9626, 0.7422], ["O", 0.2712, 0.6006, 0.596], ["Y", 0.7159, 0.1055, 0.9118], ["Y", 0.1514, 0.2922, 0.8218], ["O", 0.0281, 0.4378, 0.801], ["O", 0.6544, 0.0184, 0.5966], ["Y", 0.6975, 0.3117, 0.7097], ["O", 0.4078, 0.0263, 0.6248], ["O", 0.4517, 0.5787, 0.8338], ["O", 0.3431, 0.7828, 0.8914], ["O", 0.6264, 0.8306, 0.7768], ["O", 0.866, 0.2882, 0.7541], ["O", 0.8924, 0.0289, 0.8838], ["O", 0.1137, 0.6309, 0.7527], ["Y", 0.1491, 0.7373, 0.6205], ["O", 0.625, 0.7126, 0.8738], ["O", 0.0647, 0.6259, 0.8854], ["Y", 0.3912, 0.6522, 0.5428], ["O", 0.4567, 0.5116, 0.9175], ["O", 0.557, 0.9118, 0.6995], ["O", 0.1344, 0.4119, 0.6905], ["O", 0.1209, 0.6245, 0.9817], ["O", 0.6715, 0.2822, 0.9485], ["O", 0.2601, 0.1965, 0.8927], ["Y", 0.6439, 0.4159, 0.8968], ["Y", 0.0717, 0.1099, 0.904], ["O", 0.1642, 0.1998, 0.6293], ["O", 0.3525, 0.2271, 0.6906], ["O", 0.1293, 0.6259, 0.4622], ["O", 0.818, 0.9584, 0.71], ["O", 0.5257, 0.5364, 0.5826], ["O", 0.6309, 0.6267, 0.4583], ["O", 0.5021, 0.9728, 0.4948], ["O", 0.2865, 0.2923, 0.4967], ["O", 0.148, 0.2233, 0.75], ["O", 0.6747, 0.1545, 0.6716], ["Ta", 0.9377, 0.9389, 0.832], ["O", 0.5757, 0.3958, 0.6606], ["Y", 0.0062, 0.3108, 0.6436], ["Y", 0.524, 0.1924, 0.6254], ["Y", 0.3695, 0.0066, 0.8954], ["O", 0.369, 0.4841, 0.7239], ["O", 0.5583, 0.5962, 0.7576], ["O", 0.7061, 0.2445, 0.8589], ["Y", 0.2401, 0.0485, 0.6601], ["Ta", 0.4689, 0.6652, 0.8908], ["O", 0.9425, 0.4937, 0.4909], ["Ta", 0.0515, 0.9683, 0.5574], ["O", 0.0406, 0.8416, 0.7896], ["O", 0.634, 0.1203, 0.4557], ["O", 0.809, 0.5406, 0.5761], ["O", 0.6017, 0.0915, 0.9804]]}, "definitions": "The barrier for holes is the channel's valence edge less the insulator's, and that for electrons is the insulator's conduction edge less the channel's. By our own rule, the glass's valence edge passes over one filled level for every 20 anions, which in oxides usually puts it 0.2 to 0.7 eV under the highest, and with nitrogen can put it further. Its conduction edge passes over up to as many empty levels that are spread over fewer than ten atoms.", "run_times": ["r²SCAN and HSE06 on the channel's crystal in our DFT code (8 atoms): 120 s on 16 vCPUs (Intel Xeon).", "melt, quench and vibrations of the glass with PET-MAD, 6 runs (97 atoms): 1,615 to 3,636 s each on 4 vCPUs (AMD EPYC).", "r²SCAN relaxation of the glass in our DFT code, 6 runs (97 atoms): 122 to 611 s each on 16 vCPUs (AMD EPYC, Intel Xeon).", "levels of the glass in our DFT code, once with HSE06 and twice with dielectric-dependent PBE0, 6 runs (97 atoms): 213 to 469 s each on 16 vCPUs (AMD EPYC, Intel Xeon).", "melt and quench of the insulator on the channel with PET-MAD, 10 runs (212 atoms): 648 to 1,425 s each on 16 vCPUs (AMD EPYC, Intel Xeon).", "r²SCAN relaxation of the stack in our DFT code, 10 runs (212 atoms): 119 to 615 s each on 16 vCPUs (AMD EPYC, Intel Xeon)."]}